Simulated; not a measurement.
{"formula": "NiTa2O6", "space_group": "P4_2/mnm", "property": "sound speeds, the Debye temperature, and rough estimates of the thermal conductivity", "method": {"name": "Christoffel's equation for sound, starting from the crystal as relaxed in optB88-vdW", "program": "VASP 6.6.1", "run_in": "optB88-vdW", "by_quantity": ["Debye temperature, longitudinal speed of sound, transverse speed of sound: optB88-vdW, from the elastic constants"], "in_general": "The elastic constants, from strained cells in the ground state's own method, give the speeds and the Debye temperature. Cahill's model gives the conductivity of a glass, and Slack's formula a rough one for the crystal, with no scattering calculated and the anharmonicity guessed from Poisson's ratio. In our test on 51 measured crystals, with r²SCAN's elastic constants, Slack's was typically off by a factor of 2.6, either way. The ground state's own program gives the stresses. Our own scripts fit the elastic constants to them, and apply the published formulas."}, "structure": {"cell": {"a": 4.758, "c": 9.121}, "sites": [["Ni", "2a", 0, 0, 0], ["Ta", "4e", 0, 0, 0.3311], ["O", "4f", 0.3087, 0.3087, 0], ["O", "8j", 0.2973, 0.2973, 0.3266]], "relaxed_in": "optB88-vdW", "starting_structure": "a measured one from the Crystallography Open Database"}, "values": {"longitudinal_sound_speed_of_a_polycrystal_in_km/s": 6.09, "shear_sound_speed_of_a_polycrystal_in_km/s": 3.21, "Debye_mean_of_the_sound_speeds_in_km/s": 3.51, "highest_sound_speed_in_any_direction_in_km/s": 6.81, "lowest_sound_speed_in_any_direction_in_km/s": 2.16, "acoustic_impedance_of_a_polycrystal_in_MRayl": 50.6, "Debye_temperature_from_the_elastic_constants_in_K": 464, "least_lattice_thermal_conductivity_at_300_K_by_Cahill's_model_in_W/(m_K)": 1.15, "lattice_thermal_conductivity_at_300_K_by_Slack's_formula_in_W/(m_K)": 5.9}, "notes_on_the_results": {"notes": ["Sound, from the elastic constants by VASP's optB88-vdW: in a polycrystal 6.09 km/s lengthwise and 3.21 in shear, from a bulk modulus of 194 GPa, a shear modulus of 85.9 GPa and a density of 8.31 g/cm³. Its acoustic impedance is 50.6 MRayl.", "The three waves' speeds in km/s are 5.41, 4.66 and 3.18 along a; 6.63, 3.18 and 3.18 along c. Over all directions they range from 2.16 to 6.81.", "Debye temperature: 464 K, from a mean speed of 3.51 km/s, which is over the single crystal's directions and weights the slowest waves most.", "Cahill's model gives 1.15 W/(m K) at 300 K for the conductivity that its lattice would have as a glass, which is roughly the least that it could have.", "Slack's formula gives 5.9 W/(m K) at 300 K, for 18 atoms in the primitive cell and a Grüneisen parameter of 1.82, which is only guessed from Poisson's ratio, 0.31. No scattering of phonons was calculated."]}, "run_times": {"this_calculation": ["The learned potential PET-OMat, finite-difference Hessian to precondition DFT's relaxation, 7 runs (36 atoms): 10 to 13 s each on 4 vCPUs (Intel Xeon), summing to 85 s.", "VASP, optB88-vdW relaxation in a fixed cell for the elastic constants, 7 runs (36 atoms, 54 k-points, spin-polarised): from 14 min (2 steps) to 57 min (6 steps) on 32 vCPUs, summing to 4.4 h.", "Together these used 141 vCPU-hours."]}}